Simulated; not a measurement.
{"formula": "Cu4GaSn", "space_group": "Cmcm", "property": "relaxed structure and formation energy", "method": {"name": "r²SCAN", "program": "dft", "known_error": "On alloys and other crystals with few anions or none in our tests, it missed measured formation enthalpies by 0.05 eV per atom and volumes by 1.5% on average. Its competing phases and elements may have used any of our builds. Put on one zero, their energies agreed within 0.13 meV per atom in nine of ten, but about one magnetic run in fifty ended in another state."}, "notes": ["A learned potential took the relaxation's first steps, and DFT finished it. No distortion of lower symmetry was looked for, except any that an order of spins or orbitals brings, so the crystal may be unstable against one.", "The values with spin–orbit coupling rest on a further run, with no atom moved. All the others leave it out.", "The hull is built from a list of measured and predicted phases of these elements, in the same method. Most of those were relaxed by a learned potential and then loosely by DFT, which in a few left the potential's cell as it was.", "In our tests the cohesive energies of 22 transition metals missed by 0.4 eV per atom on average, and a compound carries its elements' errors in proportion.", "The states at the Fermi level are averaged over about 0.1 eV.", "A label such as Cu1 counts that element's sites, in the structure's order.", "The formation energy is relative to fcc Cu, α-Ga and grey Sn.", "Our list of phases has no other structure of this formula, so none was compared.", "r²SCAN puts grey tin, the reference for Sn, about 0.1 eV per atom too far below white tin, the metal (against the real difference in Mehl et al., arXiv:2010.07168). So a metal's formation energy can be about 0.1 eV too high for each Sn atom, as our fit to measured intermetallics also finds, with a wide scatter. That changes its energy above the hull only where elemental Sn is a competing phase."], "values": {"formation_energy_eV_per_atom": -0.045, "energy_above_hull_meV_per_atom": 27, "cohesive_energy_eV_per_atom": 3.66, "band_gap_eV": 0.0, "states_at_fermi_level_per_eV_per_atom": 0.29, "unenhanced_sommerfeld_coefficient_mJ_per_K2_per_mol_of_atoms": 0.68, "density_g_per_cm3": 8.61, "volume_Å3_per_atom": 14.23, "magnetic_order": "none", "formation_energy_with_spin_orbit_eV_per_atom": -0.044, "band_gap_with_spin_orbit_eV": 0.0, "states_at_fermi_level_with_spin_orbit_per_eV_per_atom": 0.29, "dimensions_of_bonding": 3, "is_polar": false, "nearest_neighbours_Å": {"Cu–Cu": 2.5, "Cu–Ga": 2.55, "Cu–Sn": 2.66}, "neighbours": {"Cu1": "8 Cu (2 at 2.50, 2 at 2.55 and 4 at 2.63 Å) and 4 Ga at 2.62 Å [cuboctahedron]", "Cu2": "3 Ga (2 at 2.55 and 1 at 2.58 Å), 8 Cu (4 at 2.58 and 4 at 2.63 Å) and 1 Sn at 2.71 Å [cuboctahedron]", "Cu3": "5 Cu (1 at 2.50, 2 at 2.55 and 2 at 2.58 Å), 2 Ga at 2.59 Å and 3 Sn (1 at 2.66 and 2 at 2.74 Å)", "Ga": "11 Cu at 2.55 to 2.62 Å", "Sn": "7 Cu (2 at 2.66, 1 at 2.71 and 4 at 2.74 Å) and 4 Sn at 3.28 Å"}, "shortest_distances_of_other_pairs_Å": {"Ga–Ga": 3.61, "Ga–Sn": 3.74}, "lowest_mixture_of_other_formulas": [{"formula": "Cu4Ga", "space_group": "Pnma", "share_of_atoms": 0.833, "formation_energy_eV_per_atom": -0.087, "structure_is_by_analogy": true}, {"formula": "Sn", "share_of_atoms": 0.167}], "energy_above_that_mixture_meV_per_atom": 27}, "structure": {"cell": {"a": 3.784, "b": 17.698, "c": 5.1}, "sites": [["Cu", "4a", 0, 0, 0], ["Cu", "4c", 0, 0.4263, 0.25], ["Cu", "8f", 0, 0.1414, 0.4996], ["Ga", "4c", 0, 0.5723, 0.25], ["Sn", "4c", 0, 0.2731, 0.25]], "relaxed_in": "r²SCAN", "before_relaxation": {"source": "a calculated one from the Alexandria database", "space_group": "Cmcm", "cell": {"a": 3.852, "b": 17.95, "c": 5.14}, "sites": [["Cu", "4a", 0, 0, 0], ["Cu", "4c", 0, 0.427, 0.25], ["Cu", "8f", 0, 0.1414, 0.5011], ["Ga", "4c", 0, 0.5739, 0.25], ["Sn", "4c", 0, 0.2728, 0.25]]}}, "notes_on_the_results": {"notes": ["The relaxed crystal is itself among the listed phases, one from Alexandria.", "No lower state came from starting with parallel spins."]}, "run_times": {"relaxation_and_ground_state": ["The learned potential PET-MAD, first guess at the structure, which DFT may not use (12 atoms): 16 s on 4 vCPUs (AMD EPYC).", "r²SCAN single point, 4 runs (12 atoms): from 10 s (60 k-points, spin-polarised) to 36 s (216 k-points, spin-polarised, light settings) on 4 vCPUs (Intel Xeon), summing to 76 s.", "r²SCAN single point (12 atoms, 560 k-points): 11 s on 16 vCPUs (AMD EPYC).", "r²SCAN relaxation (12 atoms, 280 k-points, 4 steps): 21 s on 4 vCPUs (AMD EPYC).", "r²SCAN single point with band energies (12 atoms, 288 k-points, bands at 239 k-points): 45 s on 4 vCPUs (AMD EPYC).", "r²SCAN single point with density of states (12 atoms, 120 k-points, 960-point k-mesh for the density of states): 24 s on 4 vCPUs (Intel Xeon 6975P-C).", "r²SCAN+SOC single point with density of states (12 atoms, 120 k-points, 960-point k-mesh for the density of states): 2.4 min on 4 vCPUs (Intel Xeon Platinum 8488C).", "Together these used 24 vCPU-minutes."]}}